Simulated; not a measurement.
{"formula": "La2MgTiO6", "space_group": "P2_1/c", "property": "Seebeck coefficient against doping and temperature", "of": {"carriers": "holes"}, "method": {"name": "Boltzmann equation at a constant relaxation time, on r²SCAN's bands with spin–orbit coupling", "program": "The DFT code and BoltzTraP2 26.3.1"}, "notes": ["BoltzTraP2 interpolated the bands from 128 k-points that symmetry leaves distinct, and misses further points near the edges by about 1 meV.", "Each mass is that of one parabolic band with as many holes and the same conductivity or Seebeck coefficient.", "The values without an axis are for grains of all orientations side by side. In so low a symmetry the axes are the conductivity's principal ones, which are found anew at each doping and temperature.", "While one sign of carrier conducts, the coefficient depends on how the relaxation time changes with energy, and not on its length. The second set of values has scattering in proportion to the density of states, which in doped crystals missed measurements by more, nearly always falling short, and sometimes had the wrong sign.", "Doping only moves the Fermi level in the static crystal's bands, which is crude at 10²¹ per cm³. Phonon drag and polarons are left out, and whether the crystal can be so doped or so heated isn't calculated.", "The remaining notes are on the crystal's structure and ground state.", "In a wide-gap oxide of Ti, V, Nb, Ta, Mo or W, the gap in r²SCAN is typically 0 to 15% below the measured edge of absorption, by our tests."], "caution": "Some of these results are doubtful; see the notes after them.", "values": {"net_doping_per_cm3": [1e+18, 1e+19, 1e+20, 1e+21], "seebeck_coefficient_microvolt_per_K": {"300 K": [635, 438, 252, 122], "600 K": [782, 584, 388, 207], "900 K": [847, 649, 451, 259]}, "seebeck_coefficient_with_scattering_by_density_of_states_microvolt_per_K": {"300 K": [540, 342, 154, 9], "600 K": [672, 474, 277, 97], "900 K": [750, 552, 354, 165]}, "seebeck_coefficient_by_axis_microvolt_per_K": {"best conducting": {"300 K": [614, 417, 229, 96], "600 K": [758, 560, 364, 187], "900 K": [833, 634, 437, 247]}, "second": {"300 K": [665, 468, 282, 142], "600 K": [800, 602, 405, 219], "900 K": [855, 656, 459, 264]}, "third": {"300 K": [701, 504, 317, 171], "600 K": [827, 629, 432, 241], "900 K": [871, 673, 475, 278]}}, "conductivity_over_relaxation_time_1e18_per_ohm_m_s": {"300 K": [0.012, 0.12, 1.1, 7.5], "600 K": [0.0058, 0.058, 0.57, 4.8], "900 K": [0.0038, 0.038, 0.37, 3.5]}, "conductivity_over_relaxation_time_by_axis_1e18_per_ohm_m_s": {"best conducting": {"300 K": [0.023, 0.23, 2.1, 12], "600 K": [0.0093, 0.093, 0.9, 7.1], "900 K": [0.0055, 0.055, 0.55, 4.9]}, "second": {"300 K": [0.009, 0.09, 0.87, 7.3], "600 K": [0.0054, 0.054, 0.54, 4.8], "900 K": [0.0037, 0.037, 0.37, 3.5]}, "third": {"300 K": [0.0034, 0.034, 0.34, 3.4], "600 K": [0.0027, 0.027, 0.27, 2.5], "900 K": [0.002, 0.02, 0.2, 2.0]}}, "fermi_level_below_the_valence_band_top_eV": {"300 K": [-0.13, -0.07, 0.0, 0.08], "600 K": [-0.34, -0.22, -0.1, 0.02], "900 K": [-0.59, -0.41, -0.23, -0.05]}, "conductivity_mass_in_electron_masses": {"300 K": [2.4, 2.4, 2.5, 3.8], "600 K": [4.8, 4.9, 5.0, 5.8], "900 K": [7.5, 7.5, 7.5, 8.2]}, "seebeck_mass_in_electron_masses": {"300 K": [3.0, 3.0, 3.2, 4.6], "600 K": [4.7, 4.7, 4.7, 5.1], "900 K": [5.2, 5.2, 5.2, 5.2]}, "highest_power_factor_over_relaxation_time_1e10_W_per_m_K2_s": {"300 K": 11, "600 K": 21, "900 K": 23}, "doping_at_that_power_factor_per_cm3": {"300 K": 1e+21, "600 K": 1e+21, "900 K": 1e+21}, "seebeck_coefficient_at_that_power_factor_microvolt_per_K": {"300 K": 122, "600 K": 207, "900 K": 259}, "gap_of_these_bands_eV": 3.67}, "structure": {"cell": {"a": 5.559, "b": 5.587, "c": 9.624, "beta": 125.19}, "sites": [["La", "4e", 0.2562, 0.032, 0.7495], ["Mg", "2a", 0, 0, 0], ["Ti", "2d", 0.5, 0, 0.5], ["O", "4e", 0.1795, 0.0172, 0.257], ["O", "4e", 0.2635, 0.7087, 0.0404], ["O", "4e", 0.3341, 0.2212, 0.0421]], "relaxed_in": "r²SCAN", "starting_structure": "a measured one from the Crystallography Open Database"}, "ground_state": {"method": "r²SCAN", "program": "dft", "energy_above_hull_meV_per_atom": 0, "magnetic_order": "none"}, "notes_on_the_results": {"notes": ["The bands have a gap of 3.67 eV, against a gap of 3.68 eV without spin–orbit coupling. r²SCAN puts empty f bands too low and filled ones too high, so these results would be unreliable if the narrow f bands of La lay near a band edge, which this calculation doesn't tell.", "Within 0.3 eV of their top, the valence bands have maxima at Γ (one valley), at Γ (one valley, 0.07 eV lower), at the zone-boundary point k = (0.5, 0, 0) (one valley, 0.08 eV lower), at the zone-boundary point k = (0.5, 0, −0.5) (one valley, 0.14 eV lower) and further off at other points. Here k is in the reciprocal axes of the conventional cell. Valleys with a barrier of under 15 meV between them count as one.", "The highest power factor is sought among the dopings of 10¹⁷ to 10²¹ per cm³ that give the coefficient the carriers' own sign, and leave the Fermi level within 0.5 eV of the gap. At 300, 600 and 900 K it is still rising at one of those limits."], "on_the_method": {"known_error": "In our only tests with gaps over 1 eV in r²SCAN, on three oxides and TiCoSb, whose gaps reach 2.2 eV, it fell short of all 14 measured coefficients, typically by a third."}}, "run_times": {"this_property": ["r²SCAN+SOC single point with band energies, 3 runs (20 atoms, 36 k-points): from 17 s (bands at 13 k-points) to 73 s (bands at 91 k-points) on 16 vCPUs (AMD EPYC), summing to 2.0 min.", "BoltzTraP2, band interpolation and Boltzmann transport (20 atoms, 20 bands, 128 irreducible k-points): 6 s on 4 vCPUs (AMD EPYC).", "BoltzTraP2, band interpolation and search for valleys (20 atoms, 20 bands, 128 irreducible k-points): 3 s on 4 vCPUs (AMD EPYC).", "Together these used 32 vCPU-minutes."]}}